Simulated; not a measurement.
{"step": "RhCl(CO)2* + H* → Rh(CO)2* + HCl*", "covered_by": "H*, 6 in the cell, or 6.0 a nm²", "face": "Rh(111)", "about": "Part of a network of reactions for the thermal atomic layer deposition of Rh on itself. The slab was cut from the crystal at rev-vdW-DF2's lattice (a = 3.811 Å), and is 6.6 Å thick, with its lowest 50% of atoms held. In rev-vdW-DF2's tests of this slab with Cl, CO and an adatom, a finer k-mesh than the energies' moved an energy of adsorption by up to 0.01 eV (0.6%), a wider cell (where the site was the same) by 0.04 eV (2.1%), and more held layers by 0.06 eV (3.0%), where the percentages are of those energies' mean size. The clean slab has no moment in rev-vdW-DF2, but r²SCAN+rVV10 has a magnetic state that is 3 meV an atom lower, which isn't used.", "method": "Plane-wave PAW DFT in our DFT code. rev-vdW-DF2 made the structures and vibrations, from starts that learned potentials proposed, and r²SCAN+rVV10, optB88-vdW and RPBE are single points on those structures. optB88-vdW is close kin to rev-vdW-DF2, so their agreement shows little. RPBE has no dispersion, so it binds large fragments too weakly, to the slab and to each other. A star marks what is adsorbed. Energies are electronic, with no zero-point energy unless they say so. PET-MAD ran with D3 dispersion. The slab is Rh64, with its lowest 32 atoms held, in a cell of 1.01 nm² by 25 Å, with a dipole correction. Its k-mesh is 2×2 shifted for structures and 3×3 shifted for energies, which are extrapolated from a Gaussian smearing of 0.2 eV. Each energy had a search for lower electronic states. rev-vdW-DF2's also tested for a magnet, and the other methods have spin only where it found one. In a bond or a structure the slab's atoms are marked (s) and the layer's (l), and z is from the slab's highest atom under the layer alone. Atoms count as bonded within 1.22 times the sum of their covalent radii plus 0.1 Å, and hollows of different stacking aren't told apart. Wavenumbers are with the slab held still, so by the reduced mass the stretch of a bond to one of its atoms is too low, by up to about half where that atom is much the lighter. The layer is held still too, so the stretch of a heavy atom's bond to one of its light atoms can be several times too low. The layer's copies are spectators, and whatever the equation names is added to them. Every structure has that same count, which stay whole on the slab but are arranged anew, and its energy is taken against the layer alone, as its own search arranged it, which needn't be the lowest way. What is added can squeeze the spectators into the rest of a small cell, which can cost more than on a wide face at this coverage. Only a metal atom that is added, bare or in a complex, may bond to spectators, and not if one of its ligands is their like. Any other bond to one counts as another species, and so as another step. Whether such a layer would form, or last at a process's temperature, isn't tested here. Each reactant and product is at its lowest found, in a cell of its own with the whole layer. But RhCl(CO)2* was sought by landing the free molecule, so a lower form may lie behind a barrier. A path may pass through such a form, and the values still count from the given one.", "the_layer_alone_in_rev-vdW-DF2": {"copies_by_their_bonds": {"H to 3 Rh": 6}}, "search": "The learned potential PET-MAD began 18 scans and 40 guesses with the bonds half made, tried tops in 48 further arrangements of the spectators, and refined the lowest. DFT tried 2 of its lowest paths, and a lower one may exist. Moves between sites, of the spectators too, are taken to be faster than the step.", "known_errors": ["Against 15 barriers of small molecules on Ru, Rh, Ir and NiAl, derived from measurements (three are those of functionals that match molecular beams, one of them RPBE), the mean absolute error was 0.41 eV (46% of the mean size) in rev-vdW-DF2, 0.50 (55%) in r²SCAN+rVV10, 0.35 (39%) in optB88-vdW and 0.16 (18%) in RPBE. On average rev-vdW-DF2 put the 7 from the gas 0.56 eV (77%) too low, the 5 splittings on the surface 0.29 eV (31%) too low and the 3 recombinations 0.28 eV (22%) too high. In rev-vdW-DF2, 29 differences between them of over 0.2 eV (0.87 on average) were 58% off, and 86% had the right sign. So rev-vdW-DF2 missed our pass mark (0.2 eV and 25%, with differences under 50% off and 85% right in sign). RPBE met it. Trends between faces are barely tested. No measured case had a halogen, a precursor or a large ligand, or was on Mo or a silicide.", "In all 26 whole reactions that were checked against tabulated enthalpies (of metal halides, carbonyls and RuO₄), all four methods put the way from the gaseous precursor to the film too far uphill, by a mean 1.6 to 1.9 eV a molecule (47% to 57% of the mean size). Their spread doesn't show this error, and how it's shared among the steps is unknown.", "That check is of clean faces. Among spectators only two values were checked, water's binding among O on Ru and CO's barrier to burning among O on Rh (with 0.44 of a layer, against the measured 0.5), and the mean absolute error was 0.18 eV (20% of the mean size) in rev-vdW-DF2, 0.33 (37%) in r²SCAN+rVV10, 0.18 (21%) in optB88-vdW and 0.27 (30%) in RPBE. These are too few for a pass.", "A lower arrangement may exist. A fragment that is no step's reactant has seldom had such a start.", "Of 161 random states and tops on covered faces, a search twice as long from another seed found one lower by over 0.1 eV for 29 (18%), by 1.12 eV at most, and only a higher one for 25. It found one for 1 of the 2 that had none.", "In 14 random cases with no spin in the narrower cells, VASP's r²SCAN+rVV10 gave the saddles' heights over their two ends within 0.008 eV of this program's on average (1.0% of their mean size), and 0.04 eV at worst."], "outcome": "On the lowest proposed path DFT couldn't converge this step's saddle, so the barrier is only an estimate, which may be too high or too low. The top is no stationary point: DFT relaxed it with its reacting coordinates held where PET-MAD's path was highest, and with springs on any other bond within the adsorbate that was about to part. ", "in_rev-vdW-DF2": {"apart": {"RhCl(CO)2*": "Rh to 3 Rh; C to 1 Rh (×2); Cl to 1 Rh", "H*": "H to 3 Rh"}, "at_the_top": {"bonds_to_the_slab_Å": {"Rh1–Rh(s)": [2.53, 2.64, 2.76], "C4–Rh(s)": [2.0]}, "own_bonds_Å": {"Rh1–C2": 1.87, "C2–O3": 1.15, "Rh1–C4": 1.97, "C4–O5": 1.18, "Cl6–H7": 1.32}, "bader_charge_e": -0.11, "bader_charges_e": {"Rh1": 0.3, "C2": 0.97, "O3": -1.09, "C4": 0.84, "O5": -1.08, "Cl6": -0.31, "H7": 0.25}, "work_function_eV": {"the_layer_alone": 5.48, "with_it": 5.89}, "wavenumbers_cm-1": "12 31 34 41 51 52 77 83 159 217 221 256 348 378 387 427 460 464 1796 1999 2381", "to_the_nearest_spectators_Å": ["H7–H(l) 2.49", "H7–H(l) 2.93", "Rh1–H(l) 3.05"], "structure_Å": "Rh1 0.00 0.00 2.11; C2 -0.29 -1.31 3.41; O3 -0.51 -2.19 4.12; C4 -1.78 0.86 2.07; O5 -2.58 1.14 2.89; Cl6 4.22 -2.93 3.33; H7 4.39 -2.30 2.18; Rh(s) -1.57 1.04 0.09; Rh(s) -0.19 -1.31 -0.05; Rh(s) 1.16 1.03 -0.03; H(l) 6.54 -2.08 0.94; H(l) 5.17 0.24 0.96; H(l) 1.14 2.59 0.96"}}, "notes": ["On the clean face's lowest proposed path DFT found no saddle, as it only rises towards the products, so there is no top to compare."], "run_times": ["a search for a fragment's layers with the learned potential PET-MAD (88 atoms): 686 s on 16 vCPUs (AMD EPYC).", "anneals by molecular dynamics, and relaxations with a learned potential, and not DFT (70 atoms): 62 s on one shared H100.", "relaxations with a learned potential, and not DFT (70 atoms): 1 s on one shared H100.", "rev-vdW-DF2 relaxation of a slab in our DFT code, 4 runs (70 atoms): 29 to 44 s each on 16 vCPUs (AMD EPYC).", "rev-vdW-DF2 single point on a slab in our DFT code, with a search for lower electronic states, 4 runs (70 to 77 atoms): 39 to 505 s each on 16 vCPUs (AMD EPYC, Intel Xeon).", "a search for a fragment's poses with the learned potential PET-MAD (70 atoms): 605 s on 16 vCPUs (AMD EPYC).", "a search for a step's saddles with the learned potential PET-MAD, 2 runs (71 to 77 atoms): 1,743 to 3,331 s each on 16 vCPUs (AMD EPYC, Intel Xeon).", "a search for a fragment's poses among spectators with the learned potential PET-MAD (76 atoms): 491 s on 16 vCPUs (AMD EPYC).", "rev-vdW-DF2 search for a saddle and its ends in our DFT code, with the learned potential PET-MAD choosing the steps (77 atoms): 2,382 s on 16 vCPUs (AMD EPYC).", "r²SCAN+rVV10 single point on a slab in our DFT code, with a search for lower electronic states, 2 runs (70 to 77 atoms): 130 to 486 s each on 16 vCPUs (AMD EPYC, Intel Xeon).", "optB88-vdW single point on a slab in our DFT code, with a search for lower electronic states, 2 runs (70 to 77 atoms): 45 to 103 s each on 16 vCPUs (AMD EPYC, Intel Xeon).", "RPBE single point on a slab in our DFT code, with a search for lower electronic states, 2 runs (70 to 77 atoms): 65 to 72 s each on 16 vCPUs (AMD EPYC, Intel Xeon).", "rev-vdW-DF2 force constants of an adsorbate by finite differences in our DFT code, 2 runs (77 atoms): 300 to 1,258 s each on 16 vCPUs (Intel Xeon)."]}